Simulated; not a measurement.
{"formula": "Tl3Pr2PmS6", "space_group": "C2/m", "property": "refractive index and optical absorption", "method": {"name": "r²SCAN+rVV10 by independent particles, moved to HSE06's gap, without excitons, local fields, phonons or spin–orbit coupling", "program": "our DFT code", "known_error": "We have no test with 4f electrons held in the core, and in our tests on 54 other crystals with direct gaps over 1.2 eV, it missed the refractive index measured below the gap by 3% on average."}, "notes": ["If p, d or f levels of Tl form a band edge, spin–orbit coupling mixes them, which can brighten a weak or forbidden transition, though not one that parity forbids, and can shrink the spread between polarisations. The 4f electrons of Pr and Pm are held in the core, so every transition from or to them is missing, and the real crystal can absorb light below these onsets.", "The onsets share the error of HSE06's gap. In our tests on six semiconductors with 4f electrons in the core, HSE06's gap was narrower than the measured one, mostly an edge of absorption, by 0.35 eV on average and by up to 0.6.", "Coordinates of k are in the reciprocal axes of the conventional cell.", "The remaining notes are on the crystal's structure and ground state.", "Pr and Pm are calculated as trivalent, with their 4f electrons held in the core, so those moments and levels are left out. Their PAW files are pslibrary's, regenerated with an added f projector that was set by agreement with VASP.", "The gap in r²SCAN+rVV10 is typically 20 to 30% too narrow, by our tests.", "The ground state's values with spin–orbit coupling are our DFT code's without it, plus the changes that VASP finds in r²SCAN, since our DFT code can't add it with our PAW files that hold 4f electrons in the core."], "caution": "Some of these results are doubtful; see the notes after them.", "values": {"refractive_index_at_long_wavelengths": 2.58, "electronic_permittivity": 6.66, "refractive_index_at_589_nm": 2.77, "refractive_index_at_589_nm_by_polarisation": {"along a": 2.76, "along b": 2.76, "perpendicular to the ab plane": 2.79}, "birefringence_at_long_wavelengths": 0.023, "birefringence_at_589_nm": 0.031, "abbe_number": null, "onset_of_direct_absorption_at_1_per_μm_eV": 2.95, "onset_above_band_gap_eV": 0.8, "onset_of_direct_absorption_at_10_per_μm_eV": 3.78, "direct_absorption_at_589_nm_per_μm": 0, "efficiency_of_an_ideal_solar_cell_0.5_μm_thick_by_direct_absorption_percent": 3.5}, "structure": {"cell": {"a": 7.204, "b": 12.478, "c": 7.804, "beta": 107.92}, "sites": [["Tl", "2a", 0, 0, 0], ["Tl", "4g", 0, 0.333, 0], ["Pr", "4h", 0, 0.1667, 0.5], ["Pm", "2d", 0, 0.5, 0.5], ["S", "4i", 0.2404, 0, 0.7087], ["S", "8j", 0.234, 0.3354, 0.7078]], "relaxed_in": "r²SCAN+rVV10", "starting_structure": "a calculated one from the Alexandria database"}, "ground_state": {"method": "r²SCAN+rVV10", "program": "our DFT code", "energy_above_hull_meV_per_atom": 0, "magnetic_order_without_4f_moments": "none"}, "notes_on_the_results": {"notes": ["Every transition is moved up by 0.41 eV, which makes the least direct gap 2.76 eV, as in HSE06. The band gap in HSE06 is 2.15 eV, and without phonons nothing is absorbed between the two.", "The transition across r²SCAN+rVV10's least direct gap, at a point near k = (0, 0.11, 0.5), is forbidden or nearly so: its Kane energy 2|p|²/m is under 0.01 eV. The first transition at that point whose mean Kane energy is 1 eV or more lies 1.44 eV higher.", "Some polarisation reaches 1 per μm at 2.90 eV, and at 3.14 eV all of them do, a spread of 0.24 eV. The first polarisation lies perpendicular to the ab plane and the last along b, 90° apart.", "Up to 10 eV, the mean ε₂, smoothed by 0.1 eV, has peaks of 12 at 4.3 eV, 14 at 5.4 eV and 3.4 at 8.2 eV.", "The mean index rises by 0.1693 from 656 to 486 nm, for an Abbe number of 10.5, which doesn't count, since with phonons the crystal would absorb some of that light across its indirect gap.", "Sunlight (AM1.5G) offers 11.5 mA/cm² above the band gap of 2.15 eV, of which a film 500 nm thick on a mirror, with no reflection at its front, absorbs 2.1 by direct transitions. With only the radiative loss of a perfect absorber with that gap, a film's efficiency would be 3.5%. With so indirect a gap a real film also absorbs with a phonon's help, as silicon does, and could be far more efficient.", "Spin–orbit coupling, which is left out, narrows the least direct gap by an estimated 0.17 eV, and may move the onsets by as much."]}, "run_times": {"this_property": ["Our DFT code, HSE06 single point with band energies (12 atoms, 30 k-points, bands at 7 k-points): 4.7 min on 16 vCPUs (Intel Xeon).", "Our DFT code, r²SCAN+rVV10 single point with independent-particle optics (12 atoms, 60 k-points, 30-point k-mesh for the optics, 129 bands, k·p interpolation between the k-points): 4.6 min on 4 vCPUs (Intel Xeon).", "Our DFT code, r²SCAN+rVV10 single point with independent-particle optics (12 atoms, 60 k-points, 1 k-point for the optics, 38 empty bands): 76 s on 4 vCPUs (Intel Xeon).", "Together these used 99 vCPU-minutes."]}}